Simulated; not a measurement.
{"formula": "TaNb", "space_group": "Pm-3m", "property": "Bader charges", "method": {"name": "r²SCAN, with Bader's analysis of the density", "program": "our DFT code", "known_error": "In our tests on over 100 crystals, our DFT code's and VASP's mean charges of an element differed by 0.01 e in the median, and by about 0.3 e at most, in perchlorates, where our DFT code's match a calculation with all the electrons."}, "notes": ["A Bader charge is not an oxidation state: in a salt it's usually smaller, and in an alloy it also counts how the atoms share the space.", "Our own script averages the atoms' charges, and gives any maximum of the density on a bond between two like atoms of a non-metal or metalloid to those atoms.", "Electrons between the atoms, as in an electride, count as an atom's unless the density has a maximum there.", "The values leave out spin–orbit coupling."], "values": {"mean_charges_e": {"Ta": -0.1, "Nb": 0.1}, "mean_basin_volumes_Å3": {"Ta": 18.9, "Nb": 17.2}}, "structure": {"cell": {"a": 3.305}, "sites": [["Ta", "1a", 0, 0, 0], ["Nb", "1b", 0.5, 0.5, 0.5]], "relaxed_in": "r²SCAN", "starting_structure": "a calculated one from the Open Quantum Materials Database"}, "ground_state": {"method": "r²SCAN", "program": "our DFT code", "energy_above_hull_meV_per_atom": 11, "magnetic_order": "none"}, "run_times": {"this_property": ["Our DFT code, r²SCAN single point with Bader charges (2 atoms, 5,488 k-points): 7 s on 4 vCPUs (AMD EPYC)."]}}